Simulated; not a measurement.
{"formula": "C10H16Br2N2O2S", "space_group": "P-1", "property": "effective masses", "method": {"name": "r²SCAN+rVV10 without spin–orbit coupling or phonons, as the bare bands' conductivity masses, averaged over each edge's carriers at 300 K", "program": "The DFT code and BoltzTraP2 26.3.1"}, "notes": ["A carrier's mass is the harmonic mean over directions.", "The distance to the next band is the least at one k-point, among the states within 0.1 eV of the edge.", "A density-of-states mass gives the effective density of states at 300 K, and can lie under the conductivity mass where a band isn't parabolic.", "Values are capped at 50 mₑ. A heavier mass is only rough, and the interpolation's noise can make it far too light.", "Coordinates of k are in the reciprocal axes of the conventional cell.", "The remaining notes are on the crystal's structure and ground state.", "In a crystal of molecules, the gap in r²SCAN+rVV10 was typically 35 to 45% narrower than by G₀W₀ in our tests."], "caution": "Some of these results are doubtful; see the notes after them.", "values": {"electron_mass_mₑ": 28, "electron_masses_by_direction_mₑ": {"at 15° from [111]": 15, "at 23° from [1−1−1]": 32, "at 10° from [01−1]": "over 50"}, "electron_density_of_states_mass_mₑ": 12, "effective_density_of_conduction_states_at_300_K_per_cm3": 1.1e+21, "conduction_bottom_at": "zone-boundary point k = (0, 0.5, 0.5)", "distance_to_the_next_conduction_band_eV": 0.0, "hole_mass_mₑ": 40, "hole_masses_by_direction_mₑ": {"at 14° from [1−10]": 25, "at 10° from [110]": 43, "at 14° from the normal to the ab plane": "over 50"}, "hole_density_of_states_mass_mₑ": 18, "effective_density_of_valence_states_at_300_K_per_cm3": 1.9e+21, "valence_top_at": "zone-boundary point k = (0, 0.5, 0.5)", "distance_to_the_next_valence_band_eV": 0.0}, "structure": {"cell": {"a": 7.161, "b": 9.379, "c": 10.036, "alpha": 87.11, "beta": 75.67, "gamma": 82.54}, "sites": [["C", "2i", 0.0547, 0.1927, 0.1703], ["C", "2i", 0.1285, 0.8354, 0.5924], ["C", "2i", 0.147, 0.3, 0.2306], ["C", "2i", 0.1782, 0.6753, 0.5569], ["C", "2i", 0.1791, 0.5079, 0.8091], ["C", "2i", 0.2149, 0.8229, 0.114], ["C", "2i", 0.2174, 0.9444, 0.791], ["C", "2i", 0.2611, 0.692, 0.0258], ["C", "2i", 0.3623, 0.5755, 0.8086], ["C", "2i", 0.3877, 0.8413, 0.819], ["H", "2i", 0.002, 0.8777, 0.5535], ["H", "2i", 0.0762, 0.8155, 0.1873], ["H", "2i", 0.0724, 0.5225, 0.9068], ["H", "2i", 0.1335, 0.9982, 0.8841], ["H", "2i", 0.1415, 0.6571, 0.4604], ["H", "2i", 0.2165, 0.2563, 0.3122], ["H", "2i", 0.2158, 0.9262, 0.0606], ["H", "2i", 0.2464, 0.3538, 0.1503], ["H", "2i", 0.2175, 0.3929, 0.7914], ["H", "2i", 0.2506, 0.8913, 0.5384], ["H", "2i", 0.2714, 0.0266, 0.7154], ["H", "2i", 0.3313, 0.6363, 0.5462], ["H", "2i", 0.447, 0.5976, 0.7052], ["H", "2i", 0.4517, 0.4933, 0.8543], ["H", "2i", 0.4658, 0.8952, 0.8785], ["H", "2i", 0.4885, 0.812, 0.7209], ["O", "2i", 0.1031, 0.1682, 0.0462], ["O", "2i", 0.2306, 0.5732, 0.0799], ["N", "2i", 0.0889, 0.866, 0.7386], ["N", "2i", 0.331, 0.7067, 0.8885], ["S", "2i", 0.0364, 0.5613, 0.682], ["Br", "2i", 0.3057, 0.2625, 0.5386], ["Br", "2i", 0.4062, 0.8146, 0.2262]], "relaxed_in": "r²SCAN+rVV10", "starting_structure": "a measured one from the Crystallography Open Database"}, "ground_state": {"method": "r²SCAN+rVV10", "program": "dft", "energy_above_hull_meV_per_atom": 224, "magnetic_order": "none"}, "notes_on_the_results": {"notes": ["Electrons, whose edge lies at the zone-boundary point k = (0, 0.5, 0.5): 15.1 mₑ at 15° from [111], 32.0 at 23° from [1−1−1] and 120 at 10° from [01−1], with a harmonic mean of 28.4. Their density-of-states mass, with all bands and valleys, is 12.1 mₑ. At the edge's own wavevector, the next band lies 0.11 eV higher. Among the states within 0.1 eV of the edge, that vertical distance falls to zero.", "Holes, whose edge lies at the zone-boundary point k = (0, 0.5, 0.5): 24.7 mₑ at 14° from [1−10], 42.8 at 10° from [110] and 83 at 14° from the normal to the ab plane, with a harmonic mean of 39.5. Their density-of-states mass, with all bands and valleys, is 17.7 mₑ. At the edge's own wavevector, the next band lies 0.04 eV lower. Among the states within 0.1 eV of the edge, that vertical distance falls to zero.", "A check of the slopes at some points suggests that the interpolation makes the holes about 12% too heavy."], "on_the_method": {"known_error": "We have no test on crystals of molecules or on bands as narrow as its electrons' and holes', whose masses depend strongly on the functional, and whose real carriers often hop as small polarons."}}, "run_times": {"this_property": ["r²SCAN+rVV10 single point with band energies, 5 runs (66 atoms, 18 k-points): from 18 s (bands at 46 k-points) to 2.5 min (bands at 320 k-points) on 16 vCPUs, summing to 5.2 min.", "BoltzTraP2, band interpolation and Boltzmann transport (66 atoms, 12 bands, 184 irreducible k-points): 6 s on 4 vCPUs (AMD EPYC).", "Together these used 84 vCPU-minutes."]}}